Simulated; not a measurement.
{"formula": "NbFeCoIr", "space_group": "Pmmm", "property": "magnetic ground state among collinear orders", "method": {"name": "r²SCAN", "program": "dft", "known_error": "On metals of V to Ni other than oxides and halides in our tests, it told rightly whether a magnet has a net moment or is an antiferromagnet in 82 of 96, made strong magnets' net moments 14% too large on average, and gave moments to 13 of 22 that have no magnetic order. Its competing phases and elements may have used any of our builds. Put on one zero, their energies agreed within 0.13 meV per atom in nine of ten, but about one magnetic run in fifty ended in another state."}, "notes": ["The moments are spins alone, and a site's is that within a sphere whose radius is about 0.4 of its atom's shortest bond.", "The values with spin–orbit coupling rest on a further run, with no atom moved and the spins started along c. All the others leave it out.", "Moments that are too large can reverse the polarisation's sign, as they do in iron.", "r²SCAN puts the magnetic metals Cr, Fe and Co too low in energy beside many of their compounds, so one that has been made can seem unstable, most of all where that element is among its competing phases.", "In our tests r²SCAN made most magnetic metals' net moments too large, a few by over half. A weak moment can be several times too large, and even a large one may not be real."], "caution": "Some of these results are doubtful; see the notes after them.", "values": {"magnetic_order": "ferromagnetic", "kind_of_order_is_decided_in_this_method": true, "net_moment_μB_per_formula_unit": 2.77, "magnetisation_T": 0.6, "site_moments_μB": {"Nb": -0.43, "Fe": 2.53, "Co": 1.03, "Ir": 0.03}, "spin_polarisation_at_fermi_level_percent": -75, "with_spin_orbit": {"sizes_of_spin_moments_μB": {"Nb": 0.42, "Fe": 2.53, "Co": 1.02}, "net_spin_moment_μB_per_formula_unit": 2.78}, "without_it_on_the_same_k_points": {"sizes_of_spin_moments_μB": {"Nb": 0.43, "Fe": 2.53, "Co": 1.03}, "net_spin_moment_μB_per_formula_unit": 2.78}, "list_of_orders": [{"order": "parallel spins", "energy_meV_per_magnetic_atom": 0}, {"order": "spins opposed in none of the Co–Fe pairs at 2.66 Å, all of the Fe–Fe pairs at 3.81 Å and all of the Co–Co pairs at 3.81 Å", "energy_meV_per_magnetic_atom": 32}, {"order": "spins opposed in all of the Fe–Fe pairs at 3.81 Å (no moment on Co)", "energy_meV_per_magnetic_atom": 36}, {"order": "Co opposed to Fe (spins opposed in all of the Co–Fe pairs at 2.66 Å, none of the Fe–Fe pairs at 3.81 Å and none of the Co–Co pairs at 3.81 Å)", "energy_meV_per_magnetic_atom": 46}]}, "structure": {"cell": {"a": 3.812, "b": 3.667, "c": 3.853}, "sites": [["Nb", "1a", 0, 0, 0], ["Fe", "1d", 0.5, 0, 0.5], ["Co", "1f", 0.5, 0.5, 0], ["Ir", "1g", 0, 0.5, 0.5]], "relaxed_in": "r²SCAN", "starting_structure": "a calculated one from the Alexandria database"}, "ground_state": {"method": "r²SCAN", "program": "dft", "energy_above_hull_meV_per_atom": 191}, "notes_on_the_results": {"notes": ["By their coarse meshes of k-points, the list's energies can be several meV off.", "The polarisation is averaged over about 0.1 eV, and is negative since it favours the minority spin.", "The opposed moments on Nb are too small to count in the order's name, and over 0.5 μB they would make it ferrimagnetic.", "This is the lowest state found from 12 collinear starts. The list's distances and energies, per Fe or Co atom, are from rougher runs with fewer k-points, on the structure relaxed from parallel spins. With the two compared states relaxed and with the full k-points, the best other state (spins opposed in all of the Co–Fe pairs at 2.66 Å, all of Fe–Fe at 3.81 Å and all of Co–Co at 3.81 Å) lies 7.5 meV per Fe or Co atom higher. The list leaves out further states, from +45 up.", "The best other state, which lay at +50 meV per Fe or Co atom in the rougher runs, has relaxed into a structure that differs from the ground state's by a strain of up to 4.5%. A start with parallel spins that is relaxed from there reaches no clearly lower form."]}}